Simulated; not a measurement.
{"formula": "C7H6O4S", "space_group": "P2_1/c", "property": "effective masses", "method": {"name": "r²SCAN+rVV10 without spin–orbit coupling or phonons, as the bare bands' conductivity masses, averaged over each edge's carriers at 300 K", "program": "The DFT code and BoltzTraP2 26.3.1", "known_error": "We have no test on crystals of molecules or on bands as narrow as its electrons', whose masses depend strongly on the functional, and whose real carriers often hop as small polarons."}, "notes": ["A carrier's mass is the harmonic mean over directions.", "The distance to the next band is the least at one k-point, among the states within 0.1 eV of the edge.", "Values are capped at 50 mₑ. A heavier mass is only rough, and the interpolation's noise can make it far too light.", "Coordinates of k are in the reciprocal axes of the conventional cell.", "The remaining notes are on the crystal's structure and ground state.", "In a crystal of molecules, the gap in r²SCAN+rVV10 was typically 35 to 45% narrower than by G₀W₀ in our tests."], "values": {"electron_mass_mₑ": 5.3, "electron_masses_by_direction_mₑ": {"along b": 3.6, "at 10° from [101]": 5.1, "at 24° from c": 10}, "electron_density_of_states_mass_mₑ": 6.8, "effective_density_of_conduction_states_at_300_K_per_cm3": 4.4e+20, "conduction_bottom_at": "near k = (0.29, 0, −0.36)", "distance_to_the_next_conduction_band_eV": 0.0, "hole_mass_mₑ": 2.9, "hole_masses_by_direction_mₑ": {"along c": 0.99, "along b": 44, "normal to the bc plane": "over 50"}, "hole_density_of_states_mass_mₑ": 8.5, "effective_density_of_valence_states_at_300_K_per_cm3": 6.2e+20, "valence_top_at": "near k = (0, 0.28, 0)", "distance_to_the_next_valence_band_eV": 0.0}, "structure": {"cell": {"a": 17.982, "b": 5.871, "c": 6.974, "beta": 97.35}, "sites": [["C", "4e", 0.0631, 0.178, 0.3111], ["C", "4e", 0.1389, 0.6116, 0.9661], ["C", "4e", 0.2119, 0.6663, 0.0743], ["C", "4e", 0.2395, 0.6172, 0.6129], ["C", "4e", 0.3128, 0.6187, 0.7106], ["C", "4e", 0.3393, 0.6629, 0.2462], ["C", "4e", 0.4104, 0.5906, 0.3532], ["H", "4e", 0.0159, 0.1491, 0.3914], ["H", "4e", 0.0558, 0.081, 0.1769], ["H", "4e", 0.0693, 0.1411, 0.7851], ["H", "4e", 0.2069, 0.0331, 0.0687], ["H", "4e", 0.3459, 0.0304, 0.2558], ["H", "4e", 0.5039, 0.6976, 0.4855], ["O", "4e", 0.0907, 0.7478, 0.417], ["O", "4e", 0.1323, 0.111, 0.4261], ["O", "4e", 0.4232, 0.1129, 0.8893], ["O", "4e", 0.4565, 0.7419, 0.9067], ["S", "4e", 0.2753, 0.0397, 0.6588]], "relaxed_in": "r²SCAN+rVV10", "starting_structure": "a measured one from the Crystallography Open Database"}, "ground_state": {"method": "r²SCAN+rVV10", "program": "dft", "energy_above_hull_meV_per_atom": 198, "magnetic_order": "none"}, "notes_on_the_results": {"notes": ["Holes, whose edge lies at a point near k = (0, 0.28, 0): 0.99 mₑ along c, 43.5 along b and 840 normal to the bc plane, with a harmonic mean of 2.91. Their density-of-states mass, with all bands and valleys, is 8.48 mₑ. Two bands meet at the edge, to within 5 meV.", "The remaining notes are on the crystal's structure and ground state.", "Its volume ends 8% smaller than in the measured structure from which it began. The calculation leaves out thermal and zero-point expansion."]}, "run_times": {"this_property": ["r²SCAN+rVV10 single point with band energies, 6 runs (72 atoms, 18 k-points): from 13 s (bands at 2 k-points) to 2.0 min (bands at 320 k-points) on 16 vCPUs, summing to 6.0 min.", "BoltzTraP2, band interpolation and Boltzmann transport (72 atoms, 10 bands, 442 irreducible k-points): 3 s on 4 vCPUs (Intel Xeon).", "Together these used 96 vCPU-minutes."]}}